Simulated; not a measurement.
{"series": "Core levels of the products of the adsorption of O2 on the close-packed faces of bare metals", "what_changes": "the metal", "about": "These values are gathered from the members' own records, and the series may have further members that aren't given here. A pair of members is compared in the methods that have both. The methods disagree on it if two put it in opposite orders, each by more than any stated margin, and it's otherwise too close to tell if one is within that margin. Signs are counted likewise. A percentage is null where the mean size is within the margin. Agreement between methods doesn't show that they're right.", "quantities": [{"quantity": "O 1s binding energy from the Fermi level, in eV", "methods_and_checks": ["Plane-wave PAW DFT in VASP 6.6.1, as the difference of total energies with and without a core hole, corrected on a surface for the hole's periodic images. Each functional takes the same structure, which r²SCAN+rVV10 in our DFT code relaxed, mostly from a learned potential's proposal. Each element's binding energies are tied to one measured line, so the functionals' agreement on their size shows little, and it's their changes between members that test them. The runs have a frozen core, and on our test molecules r²SCAN's 2p shifts of Al, Si, P and S were on average 6 to 7% larger than all-electron PySCF's, by up to 0.6 eV, and some metals' were off by as large a share or more. A small shift whose initial- and final-state parts nearly cancel can be off by a larger one. A member with unlike atoms of an element gives the sort that its note names. Unless the quantity names an element, that atom can be of another element from one member to the next, as the one that binds comes first. Outside metals each face has its own zero, its vacuum level, so a change of binding energy between faces includes that of their potentials, and spectra wouldn't show it as it stands. Members can differ in their site and coverage, and their own records have the known errors."], "members": [{"member": "bare Al(111)", "note": "1s of O, bonded to 3 Al of the surface; its sort is unchecked against measurements", "r²SCAN": 531.0, "RPBE": 530.92, "PBEsol": 531.13}, {"member": "bare Co(0001)", "note": "1s of O, bonded to 3 Co of the surface", "r²SCAN": 529.2, "RPBE": 529.5, "PBEsol": 529.73}, {"member": "bare Ru(0001)", "note": "1s of O, bonded to 3 Ru of the surface", "r²SCAN": 530.15, "RPBE": 530.27, "PBEsol": 530.49}, {"member": "bare Ta(110)", "note": "1s of O, bonded to 3 Ta of the surface", "r²SCAN": 530.59, "RPBE": 530.62, "PBEsol": 530.81}, {"member": "bare W(110)", "note": "1s of O, bonded to 3 W of the surface; its sort is unchecked against measurements", "r²SCAN": 530.5, "RPBE": 530.58, "PBEsol": 530.77}], "agreement": {"margin": 0.1, "all methods": {"on_each_member's_sign": {"agree": 5, "disagree": 0}, "on_each_pair's_order": {"agree": 9, "disagree": 0, "too_close_to_tell": 1}}, "RPBE against r²SCAN": {"on_each_member's_sign": {"agree": 5, "disagree": 0}, "on_each_pair's_order": {"agree": 9, "disagree": 0, "too_close_to_tell": 1}, "mean_difference": 0.09, "mean_absolute_difference_as_percent_of_the_mean_size": 0.0, "mean_absolute_difference_in_changes_between_members_as_percent_of_their_mean_size": 21.0}, "PBEsol against r²SCAN": {"on_each_member's_sign": {"agree": 5, "disagree": 0}, "on_each_pair's_order": {"agree": 9, "disagree": 0, "too_close_to_tell": 1}, "mean_difference": 0.298, "mean_absolute_difference_as_percent_of_the_mean_size": 0.1, "mean_absolute_difference_in_changes_between_members_as_percent_of_their_mean_size": 22.8}}}, {"quantity": "shift from the substrate's own line, of a surface atom that the species has changed, in eV", "methods_and_checks": ["Plane-wave PAW DFT in VASP 6.6.1, as the difference of total energies with and without a core hole, corrected on a surface for the hole's periodic images. Each functional takes the same structure, which r²SCAN+rVV10 in our DFT code relaxed, mostly from a learned potential's proposal. Each element's binding energies are tied to one measured line, so the functionals' agreement on their size shows little, and it's their changes between members that test them. The runs have a frozen core, and on our test molecules r²SCAN's 2p shifts of Al, Si, P and S were on average 6 to 7% larger than all-electron PySCF's, by up to 0.6 eV, and some metals' were off by as large a share or more. A small shift whose initial- and final-state parts nearly cancel can be off by a larger one. A member with unlike atoms of an element gives the sort that its note names. Unless the quantity names an element, that atom can be of another element from one member to the next, as the one that binds comes first. Outside metals each face has its own zero, its vacuum level, so a change of binding energy between faces includes that of their potentials, and spectra wouldn't show it as it stands. Members can differ in their site and coverage, and their own records have the known errors."], "members": [{"member": "bare Al(111)", "note": "2p3/2 of surface Al bonded to 8 Al, and to 2 O of the species; its sort is unchecked against measurements", "r²SCAN": 0.96, "RPBE": 0.94, "PBEsol": 0.91}, {"member": "bare Co(0001)", "note": "2p3/2 of surface Co bonded to 9 Co, and to O of the species; its own record has a doubt", "r²SCAN": 0.03, "RPBE": 0.03, "PBEsol": 0.02}, {"member": "bare Ru(0001)", "note": "3d5/2 of surface Ru bonded to 9 Ru, and to O of the species", "r²SCAN": -0.03, "RPBE": -0.04, "PBEsol": -0.03}, {"member": "bare Ta(110)", "note": "4f7/2 of surface Ta bonded to 10 Ta, and to 2 O of the species", "r²SCAN": 1.17, "RPBE": 1.07, "PBEsol": 1.05}, {"member": "bare W(110)", "note": "4f7/2 of surface W bonded to 10 W, and to O of the species; its sort is unchecked against measurements", "r²SCAN": 0.04, "RPBE": 0.02, "PBEsol": 0.03}], "agreement": {"margin": 0.1, "all methods": {"on_each_member's_sign": {"agree": 2, "disagree": 0, "too_close_to_tell": 3}, "on_each_pair's_order": {"agree": 7, "disagree": 0, "too_close_to_tell": 3}}, "RPBE against r²SCAN": {"on_each_member's_sign": {"agree": 2, "disagree": 0, "too_close_to_tell": 3}, "on_each_pair's_order": {"agree": 7, "disagree": 0, "too_close_to_tell": 3}, "mean_difference": -0.03, "mean_absolute_difference_as_percent_of_the_mean_size": 6.7, "mean_absolute_difference_in_changes_between_members_as_percent_of_their_mean_size": 6.3}, "PBEsol against r²SCAN": {"on_each_member's_sign": {"agree": 2, "disagree": 0, "too_close_to_tell": 3}, "on_each_pair's_order": {"agree": 7, "disagree": 0, "too_close_to_tell": 3}, "mean_difference": -0.038, "mean_absolute_difference_as_percent_of_the_mean_size": 8.5, "mean_absolute_difference_in_changes_between_members_as_percent_of_their_mean_size": 8.4}}}]}